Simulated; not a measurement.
{"formula": "Zr2Mn3Si4", "space_group": "P2_1/c", "property": "altermagnetism and spin splitting", "method": {"name": "r²SCAN", "program": "dft", "known_error": "Its classing of a given order agreed with a second analysis for all 137 antiferromagnets in our tests, so it is as sure as the calculated order and structure."}, "notes": ["These values belong to the calculated collinear order, which may well not be the real one, and another order would have others.", "The remaining notes are on the crystal's structure and ground state.", "r²SCAN can give a metal moments that are too large, or that the real one lacks, and can choose the wrong order.", "r²SCAN's large moments on Mn made several metals' volumes over 5% too large in our tests."], "values": {"is_altermagnet": false, "largest_spin_moment_within_a_sphere_μB": 3.08, "best_other_order_less_best_altermagnet_meV_per_magnetic_atom": -51}, "structure": {"cell": {"a": 6.556, "b": 6.627, "c": 6.517, "beta": 109.74}, "sites": [["Zr", "4e", 0.3086, 0.1722, 0.4384], ["Mn", "2a", 0, 0, 0], ["Mn", "4e", 0.2563, 0.6647, 0.254], ["Si", "4e", 0.0048, 0.6291, 0.8698], ["Si", "4e", 0.4142, 0.5464, 0.6388]], "relaxed_in": "r²SCAN", "starting_structure": "a calculated one from the Alexandria database"}, "ground_state": {"method": "r²SCAN", "program": "dft", "energy_above_hull_meV_per_atom": 17, "magnetic_order": "antiferromagnetic"}, "notes_on_the_results": {"notes": ["In the calculated order, spins are parallel out to 3.45 Å, and opposed in all of the Mn2–Mn2 pairs at 4.28 Å and in none at 4.42 Å. An element's sites are numbered as they come in the structure. The real crystal's pattern can be another.", "It isn't an altermagnet, since a translation takes one spin's atoms to the other's, which makes the two spins' bands the same at every k-point. Of the orders that were searched, the best altermagnet lies 51 meV per Mn higher. That compares the best order of each sort on the structure and k-points of the search's rougher runs, and so leaves out what each gains by relaxing."]}}